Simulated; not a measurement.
{"formula": "Li2MnTiO4", "space_group": "I-4m2", "property": "band gap", "method": {"name": "HSE06, without phonons or spin–orbit coupling", "program": "dft", "known_error": "In our tests on 44 magnetic insulators of 3d metals, HSE06 missed the measured gap, mostly an edge of absorption, by 0.7 eV on average, and was usually too wide."}, "notes": ["Whether the gap is direct is judged in the zone of the magnetic cell, which is twice as large as the crystal's primitive cell and folds its bands.", "HSE06 can hold up moments and open a false gap in a compound that is really a metal, as many with one d electron or a mixed valence are.", "The remaining notes are on the crystal's structure and ground state.", "r²SCAN+U can choose the wrong magnetic order, or give one to a crystal that really has none."], "structure": {"cell": {"a": 4.048, "c": 9.369}, "sites": [["Li", "2a", 0, 0, 0], ["Li", "2c", 0, 0.5, 0.25], ["Mn", "2b", 0, 0, 0.5], ["Ti", "2d", 0, 0.5, 0.75], ["O", "4e", 0, 0, 0.2514], ["O", "4f", 0, 0.5, 0.5441]], "relaxed_in": "r²SCAN+U (U = 1.7 eV on Mn and 1.4 eV on Ti)", "starting_structure": "a calculated one from the Materials Project"}, "values": {"band_gap_eV": 1.35, "gap_type": "direct", "least_direct_gap_eV": 1.35, "sizes_of_the_largest_moments_within_atomic_spheres_μB": {"Mn": 4.07}}, "ground_state": {"method": "r²SCAN+U", "program": "dft", "energy_above_hull_meV_per_atom": 57, "band_gap_eV": 0.56, "magnetic_order": "antiferromagnetic"}, "run_times": {"this_property": ["HSE06 single point with band energies (16 atoms, 48 k-points, bands at 6 k-points, spin-polarised): 26 s on 16 vCPUs (AMD EPYC)."]}}